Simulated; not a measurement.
{"formula": "K3TaS4", "space_group": "Pnma", "property": "relaxed structure and formation energy", "method": {"name": "r²SCAN+rVV10", "program": "dft", "known_error": "On compounds with a large volume per atom in our tests, it missed measured formation enthalpies by 0.06 eV per atom and volumes by 1.7% on average. Its competing phases and elements may have used one too. Put on one zero, their energies agreed within 0.13 meV per atom in nine of ten, but about one magnetic run in fifty ended in another state."}, "notes": ["A learned potential took the relaxation's first steps, and DFT finished it. No distortion of lower symmetry was looked for, except any that an order of spins or orbitals brings, so the crystal may be unstable against one.", "The values with spin–orbit coupling rest on a further run, with no atom moved. All the others leave it out.", "The hull is built from a list of measured and predicted phases of these elements, in the same method. Most of those were relaxed by a learned potential and then loosely by DFT, which in a few left the potential's cell as it was.", "In our tests the cohesive energies of 22 transition metals missed by 0.4 eV per atom on average, and a compound carries its elements' errors in proportion.", "A label such as K1 counts that element's sites, in the structure's order.", "The formation energy is relative to bcc K, bcc Ta and orthorhombic S₈.", "Our list of phases has no other structure of this formula, so none was compared.", "The gap in r²SCAN+rVV10 is typically 20 to 30% too narrow, by our tests."], "structure": {"cell": {"a": 9.238, "b": 10.625, "c": 9.344}, "sites": [["K", "4c", 0.1347, 0.25, 0.0825], ["K", "8d", 0.0563, 0.5441, 0.2885], ["Ta", "4c", 0.2135, 0.25, 0.5139], ["S", "4c", 0.1917, 0.25, 0.7557], ["S", "4c", 0.4882, 0.25, 0.085], ["S", "8d", 0.1665, 0.5732, 0.9475]], "relaxed_in": "r²SCAN+rVV10", "before_relaxation": {"source": "a measured one from the Crystallography Open Database", "space_group": "Pnma", "cell": {"a": 9.315, "b": 10.849, "c": 9.407}, "sites": [["K", "4c", 0.1388, 0.25, 0.0827], ["K", "8d", 0.0564, 0.5465, 0.2895], ["Ta", "4c", 0.214, 0.25, 0.513], ["S", "4c", 0.1918, 0.25, 0.7532], ["S", "4c", 0.4915, 0.25, 0.0838], ["S", "8d", 0.1662, 0.5774, 0.9471]]}}, "values": {"formation_energy_eV_per_atom": -1.481, "energy_above_hull_meV_per_atom": 0, "cohesive_energy_eV_per_atom": 4.41, "band_gap_eV": 3.09, "gap_is_direct": true, "least_direct_gap_eV": 3.09, "density_g_per_cm3": 3.09, "volume_Å3_per_atom": 28.66, "magnetic_order": "none", "formation_energy_with_spin_orbit_eV_per_atom": -1.48, "band_gap_with_spin_orbit_eV": 3.06, "least_direct_gap_with_spin_orbit_eV": 3.06, "dimensions_of_bonding": 3, "is_polar": false, "nearest_neighbours_Å": {"Ta–S": 2.27, "K–S": 3.1}, "neighbours": {"K1": "7 S at 3.10 to 3.67 Å [2 more S at 4.30 Å]", "K2": "7 S at 3.20 to 3.55 Å", "Ta": "4 S (3 at 2.27 and 1 at 2.28 Å) [TaS₄ tetrahedron]", "S1": "1 Ta at 2.27 Å and 5 K (1 at 3.10, 2 at 3.20 and 2 at 3.21 Å)", "S2": "1 Ta at 2.28 Å and 6 K at 3.27 to 3.55 Å", "S3": "1 Ta at 2.27 Å and 5 K at 3.21 to 3.67 Å"}, "shortest_distances_of_other_pairs_Å": {"K–K": 3.74, "K–Ta": 3.8}, "lowest_mixture_of_other_formulas": [{"formula": "KTaS3", "space_group": "Pnma", "share_of_atoms": 0.625, "formation_energy_eV_per_atom": -1.32, "structure_is_from": "our own calculations"}, {"formula": "K2S", "space_group": "Fm-3m", "share_of_atoms": 0.375, "formation_energy_eV_per_atom": -1.27, "structure_is_from": "the Materials Project"}], "energy_above_that_mixture_meV_per_atom": -180}, "measured": ["Measured at an unlisted temperature: a = 9.315 Å, b = 10.849 Å and c = 9.407 Å (Herzog et al., Acta Crystallographica C, 1998; COD 2008023). The relaxed volume is 3.5% smaller. In the measured cell, the relaxed fractional coordinates put every atom within 0.05 Å of its measured place.", "Measured: volume 29.71 Å³/atom (293 K, diffraction)."], "notes_on_the_results": {"notes": ["The relaxed crystal is itself among the listed phases, one from the Materials Project, and the Materials Project or the COD lists a sample in its space group.", "No moments survive from a start with parallel spins.", "The band gap is direct, at Γ."]}, "run_times": {"relaxation_and_ground_state": ["The learned potential PET-MAD, first guess at the structure, which DFT may not use (32 atoms): 15 s on 4 vCPUs (AMD EPYC).", "r²SCAN+rVV10 single point, 2 runs (32 atoms): 18 s (3×3×3 k-mesh, spin-polarised) and 26 s (54 k-points) on 16 vCPUs (AMD EPYC).", "r²SCAN+rVV10 single point (32 atoms, 8 k-points): 21 s on 4 vCPUs (AMD EPYC).", "r²SCAN+rVV10 relaxation (32 atoms, 3×3×3 k-mesh, 5 steps): 19 s on 16 vCPUs (AMD EPYC).", "r²SCAN+rVV10 single point with band energies, 2 runs (32 atoms, 3×3×3 k-mesh): 13 s (bands at 4 k-points) and 28 s (bands at 47 k-points) on 16 vCPUs (AMD EPYC).", "r²SCAN+rVV10+SOC single point with band energies (32 atoms, 8 k-points, bands at 15 k-points): 35 s on 16 vCPUs (AMD EPYC).", "Together these used 39 vCPU-minutes."]}}